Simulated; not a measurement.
{"formula": "Ba2Co(BO3)2", "space_group": "C2/m", "property": "orbital make-up of the electronic states", "method": {"name": "r²SCAN+U (U = 2.3 eV on Co), with Löwdin's projections of the states", "program": "our DFT code", "known_error": "In our tests on eleven compounds of Cr to Ni, VASP's U, which acts on other orbitals than our DFT code's, gave the d states 1 to 9 points more of the valence edge, in one made the lowest empty state another band's, and moved the d states' centre up by up to 0.4 eV and the anion's p down by up to 0.6 in the five where those were compared, while another choice of orbitals often changes a share by 10 to 60% of itself."}, "notes": ["Our DFT code projects the states on free atoms' orbitals, made orthogonal by Löwdin's method, and our own script averages over energy, so counts and shares are approximate.", "A shell's centre is the mean energy of the middle 80% of its filled states, over all its element's atoms, and its marks are the means around their 10% and 90% points. Its count includes its share of the bonds, so a formally empty shell has one too.", "What a shell has below the lowest energy that is counted, as in the 2s bands of N, O and F, is left out, so its count can be short.", "Energies are from the valence-band top, and states are counted down to −12 eV, or −17 for Ba 5p. A shell may have gaps between its marks, so its centre is a mean and needn't be a level. Weight in a distant band can pull a mark far out, and the centre too.", "The U lowers the filled states of the shell that it acts on and raises the empty ones, so these figures depend on its size.", "The shares of the highest filled and the lowest empty state are means over any states that are degenerate with them. Those within 0.3 eV can differ, since a flatter band nearby can outweigh that state.", "The rest of the states lies in shells that aren't named, such as most elements' outer s, or in no orbital, as between the atoms. Most metals' empty p shells aren't projected on, so their neighbours' counts and shares take in part of that weight.", "The empty d shell of Ba is projected on for the shares, and not for the counts.", "The d shell of Ba is wide enough to take in part of the neighbours' states, so its weight in the filled states can be too high.", "These states are calculated without spin–orbit coupling, which would split Ba 5p.", "The remaining notes are on the crystal's structure and ground state.", "In our tests on oxides, the gap in r²SCAN with a U missed measured ones by 0.5 eV on average, and was about as often too wide as too narrow.", "r²SCAN+U can choose the wrong magnetic order, or give one to a crystal that really has none."], "caution": "The crystal's structure or ground state is in some doubt; see the notes after the results.", "values": {"filled_shells": {"Ba 5p": {"electrons_per_atom": 5.9, "centre_eV": -11.11, "lower_mark_eV": -11.5, "upper_mark_eV": -9.7}, "Co 3d": {"electrons_per_atom": 7.2, "centre_eV": -2.51, "lower_mark_eV": -5.3, "upper_mark_eV": -0.3}, "B 2p": {"electrons_per_atom": 1.1, "centre_eV": -4.67, "lower_mark_eV": -6.4, "upper_mark_eV": -3.0}, "O 2p": {"electrons_per_atom": 5.1, "centre_eV": -3.03, "lower_mark_eV": -6.0, "upper_mark_eV": -1.0}}, "shares_within_0.3_eV_of_the_valence_band_top_percent": {"O 2p": 52, "Co 3d": 43, "Ba 5d": 2, "B 2p": 1, "the rest": 2}, "shares_within_0.3_eV_of_the_conduction_band_bottom_percent": {"Co 3d": 89, "O 2p": 5, "Ba 5d": 3, "B 2p": 1, "the rest": 2}, "shares_of_the_highest_filled_state_percent": {"O 2p": 64, "Co 3d": 31, "Ba 5d": 2, "the rest": 2}, "shares_of_the_lowest_empty_state_percent": {"Co 3d": 88, "O 2p": 5, "Ba 5d": 4, "B 2p": 1, "the rest": 2}}, "structure": {"cell": {"a": 12.06, "b": 5.311, "c": 10.425, "beta": 118.07}, "sites": [["Ba", "4i", 0.0907, 0, 0.4031], ["Ba", "4i", 0.329, 0, 0.8512], ["Co", "4i", 0.3872, 0, 0.2014], ["B", "4i", 0.0914, 0, 0.9343], ["B", "4i", 0.3628, 0, 0.4255], ["O", "4i", 0.2047, 0, 0.0577], ["O", "4i", 0.3511, 0, 0.55], ["O", "8j", 0.034, 0.2263, 0.8705], ["O", "8j", 0.1334, 0.2793, 0.644]], "relaxed_in": "r²SCAN+U (U = 2.3 eV on Co)", "starting_structure": "a calculated one from the Open Quantum Materials Database"}, "ground_state": {"method": "r²SCAN+U", "program": "our DFT code", "energy_above_hull_meV_per_atom": 0, "magnetic_order": "antiferromagnetic"}, "notes_on_the_results": {"notes": ["The highest energy at which Ba 5p holds most of the states is −10.55 eV, and the next band begins 3.40 eV above that.", "The remaining notes are on the crystal's structure and ground state.", "The electrons with a U may settle in several states, and this is the lowest that a search found in this cell."]}, "run_times": {"this_property": ["Our DFT code, r²SCAN+U single point with density of states, 2 runs (44 atoms, 36 k-points, 324-point k-mesh for the density of states, spin-polarised): 8.0 to 10 min each on 16 vCPUs.", "Of these, the runs added for the analysis of the shells used 2.7 vCPU-hours.", "Of these, the runs added for the analysis of the band edges used 2.1 vCPU-hours."]}}